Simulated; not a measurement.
{"formula": "Cd3SiO5", "space_group": "P4/nmm", "property": "lattice thermal conductivity", "of": {"temperature_K": 300}, "method": {"name": "the phonons' Boltzmann equation with three-phonon, four-phonon and isotope scattering, and wave-like tunnelling between branches, on forces from r²SCAN", "program": "The DFT code, phono3py 4.13 and FourPhonon 1.3, with our own scripts for the force constants", "known_error": "In our tests near 300 K, some in PBEsol, crystals that were too anharmonic for this method or had imaginary modes came out at 0.3 to 4 times the measured value."}, "notes": ["The crystal is taken as perfectly ordered, and any mixing of its elements on one kind of site, as in a solid solution, would usually lower the conductivity, and greatly if their masses differ widely.", "An element's sites are numbered in the order in which the structure lists them.", "Wavevectors q are in the reciprocal axes of the conventional cell.", "The remaining notes are on the crystal's structure and ground state.", "The gap of an oxide of Zn, Cd, In or tetravalent Sn in r²SCAN is often half the real one."], "caution": "Some of these results are doubtful; see the notes after them.", "values": {"conductivity_W_per_m_K": null}, "structure": {"origin_choice": 2, "cell": {"a": 6.827, "c": 4.997}, "sites": [["Cd", "2c", 0.25, 0.25, 0.4647], ["Cd", "4d", 0, 0, 0], ["Si", "2b", 0.75, 0.25, 0.5], ["O", "2c", 0.25, 0.25, 0.8938], ["O", "8i", 0.25, 0.5607, 0.3008]], "relaxed_in": "r²SCAN", "starting_structure": "a calculated one from the Materials Project"}, "ground_state": {"method": "r²SCAN", "program": "dft", "energy_above_hull_meV_per_atom": 1, "magnetic_order": "none"}, "notes_on_the_results": {"notes": ["The conductivity isn't settled, since at 300 K the calculated widths of its phonons are on average 11.0% of their frequencies, and we trust this perturbation theory only up to 8%. The fitted force constants give no imaginary phonon.", "The solution itself came to 1.68 W/(m K), as a mean over directions. That and the figures below may be far off, and count as no values. In our tests, crystals that were too anharmonic mostly came out at 0.4 to 0.9 times their measured conductivities, but CuI at 4 times. The force constants were fitted to the forces in 66 randomly displaced supercells, with Born charges found by perturbation theory with r²SCAN.", "By direction, the solution came to 1.79 W/(m K) in the plane of a and b, and 1.46 along c.", "The heat capacity is 2.47 MJ/(m³ K). In displacements as large as classical thermal motion's, the cubic forces are 16% of the harmonic ones. The strongest bonds set that figure, which says little of a loosely held atom. Over all the modes, most of which carry little heat, the phonons' widths are on average 11.0% of their frequencies. Four-phonon collisions make 23% of the scattering of those that carry the heat.", "Half of the heat is carried by phonons below 63 cm⁻¹, and nine tenths below 384, in a spectrum that reaches 1011 and whose widest gap runs from 566 to 846. Half is carried by free paths of over 6.2 nm, in modes that hold 0.89% of the heat capacity. Half is carried by phonons that are faster than 2.3 km/s, and half by those that live longer than 2.5 ps. These medians follow whichever modes still carry the heat, so more scattering can raise them.", "By frequency, in steps of 100 cm⁻¹ from zero, the shares of the heat are 72, 9, 6, 4, 3, 1, 0, 0 and 1%, with 4% above 900. By branch, counted from the lowest at each wavevector, the first 6 carry 16, 19, 6, 13, 4 and 3%, and the other 48 together 39%.", "These are the 8 modes with the largest shares of the heat on this mesh of 441 wavevectors, each with its number of equivalent wavevectors, its frequency, speed and lifetime, and their joint share: branch 2 at q = (1/7, 0, 0), ×4, 21 cm⁻¹, 2.9 km/s, 40 ps, 8.5%; branch 4 at q = (1/7, 0, 1/9), ×8, 57 cm⁻¹, 5.1 km/s, 6.1 ps, 7.1%; branch 1 at q = (1/7, 1/7, 0), ×4, 29 cm⁻¹, 2.8 km/s, 23 ps, 3.9%; branch 1 at q = (1/7, 0, 1/9), ×8, 25 cm⁻¹, 2.3 km/s, 16 ps, 3.7%; branch 2 at q = (1/7, 0, 1/9), ×8, 26 cm⁻¹, 2.5 km/s, 9.1 ps, 2.5%; branch 2 at q = (0, 0, 1/9), ×2, 21 cm⁻¹, 2.8 km/s, 22 ps, 2.3%; branch 1 at q = (0, 0, 1/9), ×2, 21 cm⁻¹, 2.8 km/s, 22 ps, 2.3%; branch 4 at q = (1/7, 1/7, 1/9), ×8, 66 cm⁻¹, 4.6 km/s, 2.8 ps, 2.2%. The modes nearest Γ also stand for the longer waves that the mesh misses, so their shares, and those of the lowest frequencies, depend on the mesh. The four-phonon rates are sampled at random, so the lifetime and share of a mode that is scattered mostly that way can be far off.", "It would be 41% higher without four-phonon scattering, 1% higher with one isotope of each element, and the same by relaxation times. Tunnelling between modes gives 31% of it, or 0.52 W/(m K), which is left out of the shares of the heat above. Our own correction for the longest sound waves, which phono3py's mesh samples poorly, gives 10% of the conductivity. In grains of 100 nm, whose walls scatter every phonon, it is 1.48 W/(m K), or 88% as much. That includes 0.52 W/(m K) of tunnelling, which was calculated again with the walls' scattering added to the modes' widths. Of the heat in those grains, tunnelling aside, half is carried below 75 cm⁻¹ and nine tenths below 418, and the lowest three branches carry 34%. With tunnelling, the conductivity within such a grain is 1.58 W/(m K) along a, 1.58 along b and 1.28 along c. Tunnelling isn't calculated again for the mean values without four-phonon scattering and with one isotope of each element, but is held at 0.52 W/(m K).", "By the fitted force constants, the lowest optical mode at Γ is 43 cm⁻¹, with 100% of its kinetic energy on Cd (100% on Cd2); and the lowest mode of the waves that double the cell, at Z, is 44 cm⁻¹, with 100% of its kinetic energy on Cd (100% on Cd2). A mode can be low because its atoms are heavy, so these shares needn't show which atom is held most loosely.", "At 300 K its phonons are strongly damped. Heat then also shifts their frequencies, which is left out, and can change the value by a third or more.", "A separate calculation of its harmonic spectrum, by frozen waves, found no imaginary mode at its own wavevectors."]}, "run_times": {"this_property": ["Drawing of randomly displaced supercells: 2 s on 4 vCPUs (AMD EPYC).", "r²SCAN single point, 70 runs: from 8 s (54 atoms, 2×2×2 k-mesh) to 45 s (90 atoms, 18 k-points) on 16 vCPUs (AMD EPYC), summing to 20 min.", "r²SCAN DFPT permittivity and Born charges with their ground state (18 atoms, 72 k-points, further k-points of its own for the field's response): 41 s on 16 vCPUs (AMD EPYC).", "phono3py and FourPhonon, phonon Boltzmann transport with three-phonon scattering and randomly sampled four-phonon processes, after a fit of force constants to given forces (18 atoms, 441 three-phonon q-points): 3.3 min on 16 vCPUs (AMD EPYC).", "Together these used 6.4 vCPU-hours."]}}